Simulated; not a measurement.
{"formula": "Ti2C", "space_group": "P-3m1", "property": "Bader charges", "method": {"name": "r²SCAN, with Bader's analysis of the density", "program": "our DFT code", "known_error": "In our tests on over 100 crystals, our DFT code's and VASP's mean charges of an element differed by 0.01 e in the median, and by about 0.3 e at most, in perchlorates, where our DFT code's match a calculation with all the electrons."}, "notes": ["A Bader charge is not an oxidation state: in a salt it's usually smaller, and in an alloy it also counts how the atoms share the space.", "Our own script averages the atoms' charges, and gives any maximum of the density on a bond between two like atoms of a non-metal or metalloid to those atoms.", "Electrons between the atoms, as in an electride, count as an atom's unless the density has a maximum there."], "caution": "The crystal's structure or ground state is in some doubt; see the notes after the results.", "values": {"mean_charges_e": {"Ti": 1.05, "C": -2.11}, "mean_basin_volumes_Å3": {"Ti": 13.2, "C": 13.4}}, "structure": {"cell": {"a": 3.059, "c": 4.915}, "sites": [["Ti", "2d", "1/3", "2/3", 0.2359], ["C", "1a", 0, 0, 0]], "relaxed_in": "r²SCAN", "starting_structure": "a calculated one from the Alexandria database"}, "ground_state": {"method": "r²SCAN", "program": "our DFT code", "energy_above_hull_meV_per_atom": 53, "magnetic_order": "none"}, "notes_on_the_results": {"notes": ["The remaining notes are on the crystal's structure and ground state.", "Another structure of this formula, one from the Materials Project in space group Fd-3m, lies 47 meV per atom below the crystal."]}, "run_times": {"this_property": ["Our DFT code, r²SCAN single point with Bader charges (3 atoms, 6,561 k-points): 13 s on 4 vCPUs (AMD EPYC)."]}}